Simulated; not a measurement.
{"material": "amorphous Sb₃₁Te₄₅Se₂₄", "family": "selector and phase-change alloys", "design": {"base": "Te", "second": "Se", "second_percent": 24, "third": "Sb", "third_percent": 31, "fourth": null, "fourth_percent": 0}, "nominal_atomic_percent": {"Sb": 31.0, "Se": 24.0, "Te": 45.0}, "method": "One cell of this glass, which learned potentials quenched from the melt and DFT then relaxed. One cell's values scatter about the glass's. The melts were cooled under a load, which was chosen to bring six trial glasses near their measured densities. So fast a quench leaves more disorder than a real glass has, and the composition may really crystallise or unmix. VASP then calculated the cells in r²SCAN+rVV10 at one k-point, without spin. A cell counts as relaxed if no force is over 0.15 eV/Å. A learned potential proposes how the ions follow a strain or a field, and directions in which it slides are pinned. That can leave one cell's modulus a fifth too high. The moduli are Voigt's averages, an upper bound. Neighbours are counted within 0.4 Å of the sum of their covalent radii but not across four-membered rings, and their means are over the atoms. The mean bond length averages each kind of bond's median. The formation energy is from the elements' crystals and molecules, whose runs had their own cutoff and k-meshes, with no correction. The electrons' responses are plain r²SCAN's. The spectrum is of independent electrons on a finer mesh, with the empty bands raised by HSE06's shift. Tauc's line is fitted where α is 100,000 to 400,000 per cm. The index is at 1550 nm, from that spectrum alone. The index leaves out the defects' absorption, below the Tauc gap or under 0.25 eV in r²SCAN. A nearly gapless cell's index can be a fifth from the others'.", "check_against_measurements": {"summary": "Against measurements on chalcogenide films and glasses, this method's mean error, and its root-mean-square error in a change, were: density 3% low and 4% (32 cases, and 1 with no value); Young's modulus 14% low and 20% (32 cases); index 7% high and 11% (18 cases); dielectric constant κ 4% high and 24% (8 cases, and 2 with no value); Tauc gap 22% low and 29% (27 cases). Over amorphous materials of all sorts, they were 1% high and 2% for 50 bond lengths, and 1% high and 13% for 53 coordination numbers. Between like materials the Tauc gap did no better than predicting no change. There were too few cases to judge dielectric constant κ. No formation energy or thermal conductivity was compared.", "properties": {"density": {"bar": "met", "least_change_taken_as_resolved": "10%"}, "Young's modulus": {"bar": "missed, with an error in a change of 20%, against a bar of 13% and 44% for predicting no change", "least_change_taken_as_resolved": "22%"}, "refractive index": {"bar": "missed, with an error in a change of 11%, against a bar of 3.5% and 22% for predicting no change", "least_change_taken_as_resolved": "13%"}, "mean bond length": {"bar": "missed, with an error in a change of 2.7% among films, against a bar of 2% and 22% for predicting no change", "least_change_taken_as_resolved": "4%"}, "mean coordination number": {"bar": "missed, with an error in a change of 13% (15% among films), against a bar of 10% and 69% for predicting no change", "least_change_taken_as_resolved": "17%"}}, "failed": {"Tauc gap, between like materials": "an error in a change of 29%, against a bar of 9% and 24% for predicting no change"}}, "atoms_in_the_cell": {"Sb": 30, "Se": 23, "Te": 44}, "density_g_per_cm3": 5.486, "youngs_modulus_gpa": 16.967, "mean_coordination": 2.495, "mean_bond_length_angstrom": 2.777, "formation_energy_ev_per_atom": -0.035, "bulk_modulus_gpa": 14.172, "shear_modulus_gpa": 6.524, "failures": [], "structure_from_the_learned_potential": {"cubic_cell_side_angstrom": 14.685, "positions_angstrom": {"Sb": [[3.59, 5.55, 4.74], [9.145, 10.339, 6.202], [12.077, 1.036, 12.51], [11.234, 11.52, 3.268], [6.211, 12.88, 3.075], [9.506, 2.132, 14.612], [11.467, 8.014, 0.994], [8.086, 6.412, 10.079], [12.7, 12.569, 14.408], [12.679, 13.575, 8.144], [3.937, 10.059, 2.005], [12.456, 6.327, 12.542], [11.337, 3.46, 2.579], [3.763, 6.978, 8.528], [9.777, 4.728, 6.095], [3.02, 6.691, 13.864], [13.867, 2.398, 9.593], [1.43, 10.517, 14.51], [3.732, 2.785, 13.709], [2.158, 2.141, 6.885], [1.952, 9.158, 11.074], [8.841, 12.707, 14.463], [7.794, 0.167, 10.494], [4.158, 13.157, 13.78], [0.358, 7.99, 7.053], [4.13, 13.442, 10.028], [5.908, 10.016, 9.945], [14.03, 5.434, 4.691], [7.348, 8.924, 2.48], [8.069, 1.365, 3.365]], "Se": [[13.313, 3.278, 12.274], [2.903, 8.226, 6.294], [9.167, 12.513, 4.671], [5.103, 7.749, 1.722], [3.671, 10.596, 13.006], [10.29, 2.197, 4.676], [12.649, 5.721, 0.373], [9.755, 10.607, 1.051], [8.201, 3.464, 1.8], [1.493, 4.798, 6.181], [6.296, 7.83, 8.393], [3.398, 10.259, 9.061], [4.014, 7.571, 11.546], [10.748, 12.696, 12.645], [11.166, 9.412, 4.779], [13.72, 14.66, 10.705], [13.598, 0.356, 14.461], [11.701, 8.75, 13.227], [0.764, 8.044, 13.51], [2.624, 14.292, 11.972], [7.416, 1.071, 13.555], [5.917, 11.405, 0.849], [2.18, 13.279, 0.802]], "Te": [[12.259, 6.991, 8.575], [1.075, 8.976, 3.652], [6.981, 7.807, 5.074], [8.212, 3.587, 8.58], [1.665, 4.54, 12.712], [6.34, 2.252, 5.563], [1.832, 14.084, 8.347], [7.342, 5.14, 4.456], [2.004, 2.734, 9.64], [7.099, 8.292, 13.58], [6.34, 11.72, 7.705], [14.522, 11.68, 12.491], [12.615, 13.377, 5.124], [12.381, 9.81, 9.835], [4.709, 4.547, 7.4], [13.813, 9.981, 1.948], [6.795, 12.538, 11.714], [10.223, 14.558, 1.582], [8.653, 8.965, 11.422], [12.73, 4.473, 7.168], [5.716, 4.808, 13.892], [10.361, 11.613, 8.731], [3.993, 3.029, 3.398], [14.004, 2.956, 3.425], [0.606, 13.191, 4.361], [9.681, 7.431, 7.557], [11.018, 6.046, 3.653], [2.124, 12.056, 6.409], [5.191, 10.607, 4.53], [14.497, 10.636, 8.144], [0.749, 6.784, 9.587], [14.064, 1.383, 6.765], [5.14, 14.439, 5.65], [10.457, 3.308, 10.266], [1.557, 6.415, 2.496], [3.647, 14.135, 3.06], [10.794, 0.963, 7.962], [9.783, 5.168, 12.334], [6.099, 4.521, 11.168], [5.375, 1.243, 9.575], [8.653, 6.855, 0.801], [8.427, 13.825, 7.883], [5.742, 0.752, 0.91], [2.15, 3.369, 1.287]]}}, "structure_relaxed_by_dft": {"cubic_cell_side_angstrom": 14.97, "positions_angstrom": {"Sb": [[3.662, 5.928, 4.776], [9.212, 10.66, 6.303], [12.395, 1.111, 12.676], [11.411, 11.817, 3.48], [6.323, 13.099, 3.18], [9.823, 2.046, 14.899], [11.51, 8.032, 0.79], [7.662, 7.051, 9.68], [13.016, 13.01, 14.865], [12.762, 13.489, 8.406], [4.118, 10.278, 1.514], [12.408, 6.359, 12.664], [11.749, 3.734, 2.42], [3.701, 6.788, 8.833], [10.3, 4.62, 6.008], [3.287, 6.434, 13.992], [13.956, 2.25, 9.705], [1.172, 10.639, 0.117], [3.931, 2.616, 13.83], [2.131, 2.423, 6.691], [1.655, 8.818, 11.573], [9.195, 12.967, 0.045], [7.966, 0.286, 10.868], [3.84, 13.348, 14.235], [0.221, 8.005, 7.459], [3.875, 13.853, 10.307], [5.965, 10.743, 10.429], [14.452, 5.739, 4.551], [7.207, 9.153, 3.049], [8.326, 1.433, 3.414]], "Se": [[13.774, 3.275, 12.216], [2.751, 8.404, 6.942], [9.285, 12.794, 4.849], [5.426, 7.972, 1.506], [3.714, 10.758, 13.661], [10.76, 2.377, 4.61], [12.842, 5.814, 0.219], [10.08, 10.83, 1.3], [8.54, 3.454, 1.749], [1.584, 5.006, 6.175], [5.784, 8.485, 8.567], [3.398, 11.291, 9.941], [4.095, 7.832, 11.867], [11.045, 13.008, 13.133], [11.319, 9.713, 5.049], [13.868, 14.808, 10.89], [13.996, 0.459, 14.577], [11.86, 8.817, 13.303], [0.872, 7.782, 13.813], [2.312, 14.322, 12.301], [7.714, 0.819, 14.111], [6.197, 11.767, 0.906], [1.982, 13.082, 1.119]], "Te": [[11.781, 6.944, 9.241], [1.02, 9.494, 3.914], [6.845, 7.542, 5.384], [8.752, 3.375, 8.289], [2.191, 4.373, 12.426], [6.646, 2.695, 5.39], [1.8, 14.502, 8.322], [7.956, 5.288, 4.268], [1.895, 2.457, 9.536], [7.442, 8.566, 13.666], [6.451, 12.119, 7.988], [14.607, 11.626, 12.976], [13.201, 13.598, 5.475], [12.403, 9.735, 9.796], [4.989, 4.809, 7.291], [13.962, 10.148, 2.135], [6.665, 13.066, 12.113], [10.669, 14.822, 1.694], [8.872, 9.006, 11.338], [13.315, 4.331, 7.164], [6.007, 4.566, 13.81], [10.394, 11.768, 8.936], [4.215, 3.551, 3.248], [14.498, 3.388, 3.046], [0.753, 12.68, 4.681], [9.583, 7.48, 7.576], [11.492, 6.276, 3.571], [2.227, 11.976, 6.98], [5.225, 10.665, 4.457], [14.765, 10.652, 8.374], [0.448, 6.7, 9.993], [14.289, 1.808, 6.47], [5.471, 0.1, 5.897], [10.769, 3.938, 10.106], [1.494, 6.949, 2.685], [3.989, 14.709, 3.547], [11.098, 0.704, 8.035], [9.759, 5.115, 12.581], [6.478, 4.203, 11.052], [5.543, 1.68, 10.346], [8.911, 6.754, 0.219], [8.529, 14.152, 8.226], [6.009, 0.693, 1.332], [2.447, 3.696, 1.032]]}}, "run_times": ["melt and quench on a learned NEP in LAMMPS, and an anneal on PET-MAD-S 1.6, 6 runs (97 to 103 atoms): 653 to 1,347 s each on 4 vCPUs (AMD EPYC).", "r²SCAN+rVV10 relaxation in VASP, 6 runs (97 to 103 atoms): 1,277 to 3,151 s each on 16 vCPUs (AMD EPYC, Intel Xeon).", "r²SCAN response to a field in VASP, with no result, 2 runs: 133 to 151 s each on 16 vCPUs (AMD EPYC).", "r²SCAN+rVV10 elastic constants in VASP, 6 runs (97 to 103 atoms): 977 to 1,785 s each on 16 vCPUs (AMD EPYC, Intel Xeon).", "HSE06 levels in VASP, 4 runs (97 to 103 atoms): 244 to 491 s each on 16 vCPUs (AMD EPYC, Intel Xeon).", "r²SCAN optical spectrum in VASP, 4 runs (97 to 103 atoms): 528 to 856 s each on 16 vCPUs (AMD EPYC, Intel Xeon).", "r²SCAN response to a field in VASP, 2 runs (97 to 103 atoms): 3,124 to 3,688 s each on 16 vCPUs (AMD EPYC).", "r²SCAN+rVV10 force constants in VASP, 2 runs (97 to 103 atoms): 832 to 1,071 s each on 16 vCPUs (AMD EPYC)."]}